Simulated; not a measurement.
{"formula": "Ca2ZnGe3", "space_group": "P6_3/mmc", "property": "plasma frequency and Fermi velocity", "method": {"name": "r²SCAN", "program": "The DFT code and BoltzTraP2 26.3.1", "known_error": "In our tests on 28 metals, its plasma frequencies missed the measured ones by 13% in the median and were mostly too high, most of all in the magnets Fe and FeSn, at 1.7 and 2.6 times the measured."}, "notes": ["BoltzTraP2 interpolated the bands from 208 irreducible k-points. The sums over the Fermi surface are at 300 K, without spin–orbit coupling. The plasma frequency is Drude's, unscreened. All electrons are taken to have one mean free path λ, which isn't calculated. Correlations that make electrons heavier are left out."], "caution": "Some of these results are doubtful; see the notes after them.", "structure": {"cell": {"a": 4.174, "c": 17.697}, "sites": [["Ca", "4e", 0, 0, 0.1332], ["Zn", "2c", "1/3", "2/3", 0.25], ["Ge", "2d", "1/3", "2/3", 0.75], ["Ge", "4f", "1/3", "2/3", 0.0276]], "relaxed_in": "r²SCAN", "starting_structure": "a calculated one, made by putting other elements into a structure from the Materials Project or the Crystallography Open Database and relaxing it with the learned potential PET-OMat"}, "values": {"plasma_frequency_eV": 1.47, "rms_fermi_velocity_1e5_m_per_s": 4.04, "resistivity_times_mean_free_path_1e-16_ohm_m2": 99.2, "lowest_plasma_frequency_eV": 1.07, "highest_plasma_frequency_eV": 1.63, "resistivity_times_mean_free_path_along_best_axis_1e-16_ohm_m2": 81.6, "resistivity_times_mean_free_path_along_worst_axis_1e-16_ohm_m2": 175}, "ground_state": {"method": "r²SCAN", "program": "dft", "energy_above_hull_meV_per_atom": 17, "magnetic_order": "none"}, "notes_on_the_results": {"notes": ["The plasma frequency is 1.63 eV in the ab plane and 1.07 along c, with a root mean square of 1.47. On their own k-mesh, these sums have 0.11 states per eV and atom at the Fermi level.", "The resistivity times λ is 81.6 × 10⁻¹⁶ Ω m² in the ab plane and 175 along c, with a harmonic mean of 99.2.", "In this method it has few carriers, whose number rests on a slight overlap of the bands, so these figures are only rough."]}, "run_times": {"this_property": ["r²SCAN single point with band energies (12 atoms, 300 k-points, bands at 32 k-points): 12 s on 4 vCPUs (AMD EPYC).", "r²SCAN single point with band energies, 4 runs (12 atoms, 300 k-points): from 7 s (bands at 90 k-points) to 18 s (bands at 320 k-points) on 16 vCPUs (AMD EPYC), summing to 49 s.", "BoltzTraP2, band interpolation and Boltzmann transport, 3 runs (12 atoms): from 6 s (7 bands, 32 irreducible k-points) to 6 s (8 bands, 208 irreducible k-points) on 4 vCPUs (AMD EPYC), summing to 18 s.", "Together these used 15 vCPU-minutes."]}}